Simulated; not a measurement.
{"material": "amorphous Ti₂₉Te₇₁ oxide", "nominal_atomic_percent": {"O": 66.67, "Te": 23.67, "Ti": 9.67}, "how_its_cells_were_made": "The learned potential PET-MAD-S 1.6 cooled 6 melts of about 102 atoms (starting temperature 3000 to 3500 K) at 67 to 78 K/ps, with its pressure corrected to DFT's, to 45% of their starting temperature, and then to 300 K in a few ps. VASP, in r²SCAN+rVV10 without spin, then relaxed each glass's atoms and volume at 0 K. Springs kept the hot anions from pairing. So fast a quench leaves more disorder than a real glass has, and the composition may really crystallise or unmix.", "cell": "Number 6 of 6. One cell's values scatter about the glass's.", "atoms_in_the_cell": {"O": 68, "Te": 24, "Ti": 10}, "structure": {"method": "A learned potential's quench, last relaxed in r²SCAN+rVV10 by our DFT code.", "cubic_cell_side_angstrom": 11.432, "positions_angstrom": {"O": [[2.78, 10.69, 11.42], [2.67, 0.09, 8.84], [2.03, 5.95, 6.86], [11.19, 3.04, 1.7], [0.33, 7.69, 8.62], [9.29, 7.07, 7.25], [0.74, 9.24, 1.21], [9.07, 2.82, 0.11], [1.5, 3.73, 7.84], [7.18, 0.55, 3.03], [10.99, 4.99, 5.69], [9.48, 2.2, 4.97], [4.22, 5.02, 8.22], [2.1, 5.05, 1.15], [9.73, 7.74, 10.46], [5.73, 3.96, 10.29], [10.47, 5.39, 9.08], [10.5, 2.43, 7.69], [7.02, 8.34, 3.91], [7.38, 6.29, 10.52], [5.27, 2.54, 5.02], [2.69, 8.17, 9.75], [10.09, 4.75, 3.38], [4.45, 6.33, 10.89], [3.94, 9.71, 8.06], [10.26, 5.39, 0.34], [8.58, 10.13, 8.56], [4.35, 0.64, 3.45], [10.53, 0.64, 3.09], [0.88, 2.54, 5.57], [0.18, 7.79, 5.48], [8.6, 3.57, 9.11], [5.72, 5.84, 3.32], [6.21, 7.63, 1.21], [2.51, 3.72, 10.2], [3.82, 9.12, 5.44], [7.55, 4.37, 4.47], [9.39, 9.27, 1.55], [2.06, 8.46, 3.42], [9.25, 6.98, 4.48], [5.12, 2.5, 7.78], [1.76, 10.89, 4.52], [5.32, 7.58, 8.94], [6.25, 8.94, 6.68], [6.0, 11.31, 7.96], [3.32, 8.17, 1.07], [7.93, 5.16, 1.73], [7.95, 0.43, 6.2], [7.59, 9.01, 10.89], [6.49, 2.08, 0.59], [4.69, 1.31, 9.94], [7.58, 0.17, 10.81], [0.38, 0.41, 0.9], [1.38, 5.29, 4.07], [11.14, 7.19, 2.59], [5.36, 9.86, 2.46], [6.89, 5.54, 8.09], [8.54, 9.27, 5.88], [3.6, 0.84, 6.34], [3.54, 3.85, 2.95], [10.78, 0.1, 6.06], [8.37, 2.82, 2.49], [0.68, 10.38, 9.81], [1.42, 9.45, 7.05], [9.98, 0.88, 9.79], [2.4, 2.09, 0.93], [8.75, 4.44, 6.63], [3.29, 3.79, 5.84]], "Te": [[10.78, 8.41, 7.15], [2.52, 9.68, 1.88], [5.1, 3.88, 6.53], [10.18, 2.73, 9.74], [0.46, 1.4, 7.0], [8.14, 7.46, 0.41], [4.38, 8.22, 10.66], [5.84, 10.99, 3.88], [2.83, 5.56, 2.88], [10.85, 9.08, 2.61], [11.17, 6.55, 10.36], [2.39, 5.16, 8.73], [0.63, 1.57, 2.41], [1.55, 0.46, 10.67], [6.35, 2.19, 10.02], [7.84, 7.53, 5.6], [3.34, 3.62, 0.47], [5.47, 7.78, 2.92], [9.34, 0.34, 4.79], [6.7, 4.2, 2.79], [8.96, 10.4, 10.39], [8.18, 1.35, 1.22], [4.54, 8.23, 7.07], [3.47, 1.86, 4.73]], "Ti": [[9.65, 4.19, 1.54], [5.86, 5.73, 9.62], [8.71, 5.26, 8.17], [7.41, 10.45, 7.19], [4.35, 0.62, 8.09], [1.34, 4.51, 6.04], [1.98, 9.33, 5.11], [9.31, 3.98, 4.97], [10.94, 6.29, 4.22], [2.04, 9.65, 8.74]]}}, "density": {"method": "The volume that VASP's r²SCAN+rVV10 gave after the learned potential's quench.", "known_error": "It was 4% from the measured density (root mean square) in 45 oxide glasses and dense films.", "g_per_cm3": 5.14}, "thermal_conductivity": {"method": "Calculated by the harmonic theory of Allen and Feldman, in r²SCAN+rVV10 without spin, by our plane-wave PAW DFT code. That relaxed the cell's atoms again at its volume, to 0.003 eV/Å, and found its force constants by perturbation theory, at 500 eV and Γ. They were interpolated to 4×4×4 wavevectors, with the long-ranged forces of the Born charges. A mode's diffusivity sums its couplings to the others by the heat flux, and we gave that sum's delta function a Gaussian's standard deviation of 0.98 meV, which is four spacings of the lower half of the modes. The modes have Bose–Einstein statistics, and the structure is frozen at every temperature. Anharmonicity, the long free paths of sound waves, any electrons' heat and a film's interfaces are left out.", "known_error": "It usually reads low, and it failed its check on films. For about 55 bulk oxide glasses at room temperature, it gave a median 0.8 of the measured value, and 0.65 to 1.1 for eight in ten. About a quarter of those were measured as diffusivities, which we multiplied by our own heat capacities. For 19 oxide and nitride films the median was 0.8 too, but that range was 0.5 to 1.6, and it predicted the changes between one laboratory's films no better than assuming none. In–Zn and In–Ga–Zn oxides read 0.45 to 0.75, and no oxide of Hf or Zr could be checked. Other temperatures are nearly unchecked, and the cold values can be much lower still, as Si₃N₄'s was at 100 K.", "cautions": ["Some of these results are doubtful; see the notes after them."], "at_300_k_w_per_m_k": 0.648, "along_x_y_and_z_at_300_k_w_per_m_k": [0.598, 0.619, 0.725], "by_temperature_w_per_m_k": {"100 K": 0.354, "150 K": 0.467, "200 K": 0.547, "250 K": 0.605, "300 K": 0.648, "400 K": 0.702, "500 K": 0.733, "600 K": 0.752}, "notes_on_the_results": {"cautions": ["In this cell, some interpolated modes away from Γ are imaginary, and are left out."]}}, "dielectric_response": {"method": "Perturbation theory in r²SCAN+rVV10 by our DFT code, on a shifted 2×2×2 mesh, with the ions' part from the harmonic modes at Γ. One soft mode can dominate that part in a cell.", "known_error": "These weren't themselves checked against measurements. In 356 oxide cells both constants were a median 2% above those of a method in VASP, whose static constant erred by about 25% against measured oxides. That one was 1.6 to 1.8 times too high for five of nine films with much La or Zr, and only 0.4 to 0.6 of the four highest measured constants, those of Nb₂O₅, SrTa₂O₆, LaLuO₃ and a bismuth borate.", "electronic_dielectric_constant": 4.82, "static_dielectric_constant": 23.8, "mean_born_charges_e": {"O": -2.36, "Te": 4.51, "Ti": 5.23}}, "run_times": ["r²SCAN+rVV10 relaxation, perturbation theory with a field and Allen–Feldman sums in our DFT code (102 atoms): 726 s on 16 vCPUs (AMD EPYC)."]}